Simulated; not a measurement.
{"formula": "Gd3Sb5O12", "space_group": "I-43m", "property": "effective masses", "method": {"name": "r²SCAN without spin–orbit coupling or phonons, as the bare bands' conductivity masses, averaged over each edge's carriers at 300 K", "program": "The DFT code and BoltzTraP2 26.3.1"}, "notes": ["The distance to the next band is the least at one k-point, among the states within 0.1 eV of the edge.", "The masses are averaged over magnetic domains.", "A density-of-states mass is that of one band with both spins which would hold as many carriers.", "The moments are held in their order, which a real crystal may have lost at 300 K. Another order, even of nearly the same energy, can halve or double a heavy mass.", "The remaining notes are on the crystal's structure and ground state.", "The gap in r²SCAN is typically 20 to 30% too narrow, by our tests.", "r²SCAN can choose the wrong magnetic order, or give one to a crystal that really has none."], "caution": "Some of these results are doubtful; see the notes after them.", "structure": {"cell": {"a": 10.886}, "sites": [["Gd", "12d", 0.25, 0.5, 0], ["Sb", "8c", 0.244, 0.244, 0.244], ["Sb", "12e", 0.2817, 0, 0], ["O", "24g", 0.0991, 0.0991, 0.3947], ["O", "24g", 0.1389, 0.1389, 0.6628]], "relaxed_in": "r²SCAN", "starting_structure": "a measured one from the Crystallography Open Database"}, "values": {"electron_mass_mₑ": 3.9, "electron_density_of_states_mass_mₑ": 8.0, "effective_density_of_conduction_states_at_300_K_per_cm3": 5.7e+20, "conduction_bottom_at": "N", "distance_to_the_next_conduction_band_of_its_spin_eV": 0.0, "distance_to_the_conduction_bottom_of_the_other_spin_eV": 0.01, "hole_mass_mₑ": 6.7, "hole_density_of_states_mass_mₑ": 11, "effective_density_of_valence_states_at_300_K_per_cm3": 8.5e+20, "valence_top_at": "P", "distance_to_the_next_valence_band_of_its_spin_eV": 0.0, "distance_to_the_valence_top_of_the_other_spin_eV": 0.01}, "ground_state": {"method": "r²SCAN", "program": "dft", "energy_above_hull_meV_per_atom": 0, "magnetic_order": "ferrimagnetic", "kind_of_order_is_decided_in_this_method": false}, "notes_on_the_results": {"notes": ["The remaining notes are on the crystal's structure and ground state.", "The magnetic order is undecided, since the lowest states are too close to rank with confidence."], "on_the_method": {"known_error": "We have no test on magnets or on bands as narrow as its electrons' and holes', whose masses depend strongly on the functional, and whose real carriers often hop as small polarons."}}, "run_times": {"this_property": ["r²SCAN single point with band energies, 9 runs (40 atoms, 4×4×4 k-mesh, spin-polarised): from 33 s (bands at 1 k-point) to 5.6 min (bands at 160 k-points) on 16 vCPUs (AMD EPYC), summing to 31 min.", "BoltzTraP2, band interpolation and Boltzmann transport (40 atoms, 23 bands, 358 irreducible k-points): 8 s on 4 vCPUs (AMD EPYC).", "Together these used 8.4 vCPU-hours."]}}